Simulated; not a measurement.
{"material": "Two layers of GaSe, parallel, under a vertical pressure of 1 GPa", "series": ["Two layers of GaSe, parallel: the vertical pressure changes"], "method": "Plane-wave PAW DFT in VASP, with static nuclei and a dipole correction, for a free-standing stack. It's relaxed in r²SCAN+rVV10 at 480 eV and 12×12 k-points, and again in each of rev-vdW-DF2, optB86b-vdW and LDA, on that method's own lattice. The lattice is the lone layer's. HSE06-D3(BJ) gives single points on the r²SCAN+rVV10 structures, at 350 eV and 9×9 k-points. Levels are generalised Kohn–Sham ones, on the mesh and the lines of symmetry, or for HSE06 on its mesh and at the main method's edges and valleys. Spin–orbit coupling is left out unless it's named, and starts with spin were tried in r²SCAN+rVV10. Each layer's type of structure is assumed, and it may never have been made in that form. The whole upper layer is shifted along the cell's long diagonal, and at each shift only its mean place in the plane is held. Each stacking keeps its symmetry, which in the hollows is threefold. Barriers and stresses are read from a Fourier series through those energies and slopes. The pressure is a constant force on the outermost atoms, whose work the energies include. Real bilayers switch by moving their walls, so the barrier gives no coercive field. The FFT grids are set by hand, so that compared runs share them, and VASP warns wherever one is under its accurate size.", "definitions": "In the eclipsed stacking the facing anions lie over each other, and the hollow ones are a third and two thirds of the cell's long diagonal from it. A stacking's letters are its planes' sites from the bottom, with capitals for the anions and a space between layers. Two layers are parallel if the sites run the same way from the first plane of each to its second. The binding energy is against the layers alone on the same lattice, per area of one interface, and a spacing is between the facing planes of atoms. The potential's step is the electrostatic potential in the vacuum above less that below, and so is positive where the dipole points up. An electron's vacuum level is that much higher below than above. The polarisation is the dipole per area, which is ε₀ times the step. The moved electrons are those that cross the middle of a gap as the layers are put together.", "known_errors": ["Against measurements, r²SCAN+rVV10's mean absolute error, as a share of their mean, is 16% for the steps of BN's and four dichalcogenides' parallel stacks of 2 to 6 layers (chiefly Wang et al., arXiv:2108.07659, and Cao et al., arXiv:2407.20303; 14 values, mostly too low; 18% in changes between like cases, with 13 of 16 the right way; mark met); 2.8% for a BN bilayer's steps up to 1.7 GPa (arXiv:2609.30491; 5 values, mostly too high; 13% in changes between like cases, with 10 of 10 the right way; mark met); 6% for the splittings at K between the layers of WSe₂ (2 values; 36% in changes between like cases, with 1 of 1 the right way; mark met); 7% for bilayers' shear modes (10 values, mostly too low; 29% in changes between like cases, with 4 of 4 the right way; mark met); 6% for their breathing modes (7 values, mostly too low; 48% in changes between like cases, with 5 of 5 the right way; mark met); 51% for a shear wall's width in WS₂ (Weston et al., arXiv:1911.12664, who don't define it; 1 value, too high; mark missed); 0.3% for hexagonal layers' lattice constants, against their bulk crystals' (11 values, mostly too high; 2.2% in changes between like cases, with 53 of 53 the right way; mark met); 1.6% for the distances between layers' middles, against their bulk crystals' (13 values, mostly too high; 3.4% in changes between like cases, with 67 of 67 the right way; mark met). The marks are our own, and were set beforehand.", "Barriers and binding energies weren't checked against measurements. In an early sample of these bilayers, the bridge's energy differs from the RPA's by 6% (40 cases, and 30% at worst) in r²SCAN+rVV10, and by 77% (40 cases, mostly above, and 124% at worst) in HSE06-D3(BJ). Neither the RPA nor HSE06-D3(BJ) has its own spacings, on which that energy depends steeply.", "The LDA has no long-range dispersion. Its binding energies in an early sample of bilayers differ from r²SCAN+rVV10's by 34% (144 cases, mostly below, and 50% at worst).", "In an early sample, Quantum ESPRESSO differs from VASP by 7% (47 cases, mostly below, and at worst −9.9 against +1.9 mV) in the step, and 11% (56 cases, mostly below, and 18% at worst) in the bridge's energy. Each such percentage is the sum of the differences' sizes over the sum of the values'. A later case can differ by more than the sample's worst.", "A Janus layer's own step differs between the codes through Quantum ESPRESSO's potentials, which were made for PBE. In one MoSSe layer its step is 11% under VASP's with PseudoDojo's and 5% over with SG15's, while harder potentials move VASP's by under 2%.", "Band edges and gaps weren't checked against measurements. These methods' gaps, HSE06's included, are usually under a free layer's quasiparticle gap."], "layers_from_the_bottom": [{"layer": "GaSe", "structure": "of GaSe's type", "r²SCAN+rVV10": {"own_lattice_constant_A": 3.751, "strain_percent": 0.0, "size_of_its_own_step_V": 0.0}}], "symmetry": "The two hollow stackings are each other's mirror images, with the same energy and opposite dipoles. So only the first is listed, and the bridge and the eclipsed stacking have no vertical dipole.", "lattice_constant_A": {"r²SCAN+rVV10": 3.751, "rev-vdW-DF2": 3.783, "optB86b-vdW": 3.773, "LDA": 3.706}, "stackings": {"first hollow": {"sites": "AbbA BccB", "spacing_A": {"r²SCAN+rVV10": 3.13, "rev-vdW-DF2": 3.041, "optB86b-vdW": 3.042, "LDA": 2.935}, "potential's_step_mV": {"r²SCAN+rVV10": -25.9, "rev-vdW-DF2": -33.7, "optB86b-vdW": -33.0, "LDA": -41.3, "HSE06-D3(BJ)": -23.2}, "upward_force_left_on_the_upper_layer_eV_per_A_per_cell": {"HSE06-D3(BJ)": -0.099}, "electrons_moved_up_1e12_per_cm2": {"r²SCAN+rVV10": [1.01]}, "rise_of_the_mean_potential_at_the_atoms_between_the_layers_mV": {"r²SCAN+rVV10": -26.9, "rev-vdW-DF2": -34.6, "rev-vdW-DF2 with spin–orbit coupling": -34.6, "optB86b-vdW": -33.9, "LDA": -43.5, "HSE06": -23.5}, "shear_mode_of_rigid_layers_per_cm": {"r²SCAN+rVV10": 16.3, "rev-vdW-DF2": 16.7, "optB86b-vdW": 16.8, "LDA": 17.9}, "breathing_mode_of_rigid_layers_per_cm": {"r²SCAN+rVV10": 31.0, "rev-vdW-DF2": 31.2, "optB86b-vdW": 31.3, "LDA": 32.2}, "gap_eV": {"r²SCAN+rVV10": 1.963, "rev-vdW-DF2": 1.293, "rev-vdW-DF2 with spin–orbit coupling": 1.274, "optB86b-vdW": 1.377, "LDA": 1.491, "HSE06": 2.375}, "valence_and_conduction_edges_against_the_vacuum_above_eV": {"r²SCAN+rVV10": [-5.658, -3.695], "rev-vdW-DF2": [-5.607, -4.314], "rev-vdW-DF2 with spin–orbit coupling": [-5.584, -4.31], "optB86b-vdW": [-5.575, -4.198], "LDA": [-5.541, -4.049], "HSE06": [-5.9, -3.525]}, "their_places": {"r²SCAN+rVV10": ["0.14 of the way from Γ to K, with 49% and 51% on the layers from the bottom", "Γ, with 51% and 49% on the layers from the bottom"], "rev-vdW-DF2 with spin–orbit coupling": ["0.14 of the way from Γ to K, with 49% and 51% on the layers from the bottom", "Γ, with 50% and 50% on the layers from the bottom"], "HSE06": ["0.14 of the way from Γ to K, with 49% and 51% on the layers from the bottom", "Γ, with 50% and 50% on the layers from the bottom"]}}, "bridge": {"sites": "midway between the hollows", "energy_over_the_first_hollow_meV_per_cell": {"r²SCAN+rVV10": 22.28, "LDA": 24.52, "HSE06-D3(BJ)": 29.32}, "spacing_A": {"r²SCAN+rVV10": 3.236, "LDA": 3.064}, "upward_force_left_on_the_upper_layer_eV_per_A_per_cell": {"HSE06-D3(BJ)": -0.094}}, "eclipsed": {"sites": "AbbA AbbA", "energy_over_the_first_hollow_meV_per_cell": {"r²SCAN+rVV10": 114.6, "optB86b-vdW": 119.42, "LDA": 110.15, "HSE06-D3(BJ)": 152.64}, "spacing_A": {"r²SCAN+rVV10": 3.746, "rev-vdW-DF2": 3.665, "optB86b-vdW": 3.663, "LDA": 3.62}, "upward_force_left_on_the_upper_layer_eV_per_A_per_cell": {"HSE06-D3(BJ)": -0.091}}}, "sliding_between_the_hollows": {"change_in_the_step_from_the_first_to_the_second_mV": {"r²SCAN+rVV10": 51.9, "rev-vdW-DF2": 67.4, "optB86b-vdW": 66.0, "LDA": 82.5, "HSE06-D3(BJ)": 46.4}, "half_the_change_in_polarisation_pC_per_m": {"r²SCAN+rVV10": 0.23, "rev-vdW-DF2": 0.298, "optB86b-vdW": 0.292, "LDA": 0.365, "HSE06-D3(BJ)": 0.205}, "methods_agree_on_that_change's_sign": "yes", "barrier_from_the_lower_hollow_meV_per_cell": {"r²SCAN+rVV10": 22.28, "LDA": 24.52}, "barrier_from_the_lower_hollow_meV_per_A2": {"r²SCAN+rVV10": 1.828, "LDA": 2.061}, "largest_shear_stress_out_of_the_lower_hollow_MPa": {"r²SCAN+rVV10": 429.0, "optB86b-vdW": 441.0, "LDA": 489.0}}, "lone_wall_between_opposite_domains": {"model": "These are worked out from each method's sliding curve and the layer's stiffness, by the continuum Frenkel–Kontorova model of two flat sheets that share the strain, and not from a cell with a wall in it. A shear wall runs along the slip, and a tensile one across it. The width is the slip over its steepest gradient.", "layer's_C11_and_C12_N_per_m": {"r²SCAN+rVV10": [84.3, 20.4], "rev-vdW-DF2": [72.4, 16.2], "optB86b-vdW": [73.6, 16.7], "LDA": [80.8, 19.1]}, "shear_wall's_energy_eV_per_nm": {"r²SCAN+rVV10": 0.866, "rev-vdW-DF2": 0.834, "optB86b-vdW": 0.841, "LDA": 0.903}, "shear_wall's_width_nm": {"r²SCAN+rVV10": 3.58, "rev-vdW-DF2": 3.32, "optB86b-vdW": 3.32, "LDA": 3.27}, "tensile_wall's_energy_eV_per_nm": {"r²SCAN+rVV10": 1.406, "rev-vdW-DF2": 1.339, "optB86b-vdW": 1.353, "LDA": 1.46}, "tensile_wall's_width_nm": {"r²SCAN+rVV10": 5.81, "rev-vdW-DF2": 5.33, "optB86b-vdW": 5.33, "LDA": 5.29}}, "r²SCAN+rVV10_along_the_long_diagonal": {"shift_from_the_eclipsed_stacking_A": [0.0, 1.083, 2.166, 2.707, 3.248], "energy_meV_per_cell": [114.6, 69.02, 0.0, 12.5, 22.28], "spacing_A": [3.746, 3.476, 3.13, 3.189, 3.236], "potential's_step_mV": [0.0, -4.6, -25.9, -16.8, 0.0]}, "r²SCAN+rVV10_structure_in_the_first_hollow": {"cell_A": [[3.2484, -1.8754, 0.0], [3.2484, 1.8754, 0.0], [0.0, 0.0, 27.0]], "fractional_positions": {"Se": "0.0000 0.0000 0.2668; 0.0000 0.0000 0.4420; 0.3333 0.3333 0.5580; 0.3333 0.3333 0.7332", "Ga": "0.3333 0.3333 0.3095; 0.3333 0.3333 0.3992; 0.6667 0.6667 0.6008; 0.6667 0.6667 0.6905"}}, "run_times": ["r²SCAN+rVV10 relaxation in VASP, 3 runs (4 atoms): 151 to 407 s each on 8 vCPUs (AMD EPYC, Intel Xeon).", "r²SCAN+rVV10 relaxation in VASP, 4 runs (4 to 8 atoms): 359 to 1,071 s each on 16 vCPUs (AMD EPYC).", "r²SCAN+rVV10 relaxation in VASP, 4 runs (8 atoms): 504 to 1,125 s each on 32 vCPUs (AMD EPYC, Intel Xeon).", "r²SCAN+rVV10 single point and bands in VASP (8 atoms): 269 s on 32 vCPUs (AMD EPYC).", "r²SCAN+rVV10 single points in VASP (8 atoms): 979 s on 16 vCPUs (AMD EPYC).", "rev-vdW-DF2 relaxation in VASP, 6 runs (4 to 8 atoms): 82 to 556 s each on 8 vCPUs (AMD EPYC, Intel Xeon).", "rev-vdW-DF2 relaxation in VASP, 3 runs (8 atoms): 420 to 675 s each on 16 vCPUs (AMD EPYC, Intel Xeon).", "rev-vdW-DF2 single point and bands in VASP (8 atoms): 163 s on 16 vCPUs (AMD EPYC).", "rev-vdW-DF2 single point and bands with spin–orbit coupling in VASP (8 atoms): 574 s on 32 vCPUs (AMD EPYC).", "rev-vdW-DF2 single points in VASP (8 atoms): 554 s on 8 vCPUs (Intel Xeon).", "optB86b-vdW relaxation in VASP, 6 runs (4 to 8 atoms): 91 to 477 s each on 8 vCPUs (AMD EPYC, Intel Xeon).", "optB86b-vdW relaxation in VASP, 3 runs (8 atoms): 577 to 586 s each on 16 vCPUs (AMD EPYC, Intel Xeon).", "optB86b-vdW single point and bands in VASP (8 atoms): 130 s on 16 vCPUs (AMD EPYC).", "optB86b-vdW single points in VASP (8 atoms): 597 s on 8 vCPUs (AMD EPYC).", "LDA relaxation in VASP, 6 runs (4 to 8 atoms): 37 to 259 s each on 8 vCPUs (AMD EPYC, Intel Xeon).", "LDA relaxation in VASP, 3 runs (8 atoms): 376 to 532 s each on 16 vCPUs (AMD EPYC, Intel Xeon).", "LDA single point and bands in VASP (8 atoms): 138 s on 16 vCPUs (AMD EPYC).", "LDA single points in VASP (8 atoms): 718 s on 8 vCPUs (AMD EPYC).", "HSE06-D3(BJ) single point in VASP, 3 runs (8 atoms): 1,407 to 2,963 s each on 32 vCPUs (AMD EPYC, Intel Xeon).", "r²SCAN+rVV10 single points with spin in VASP (8 atoms): 1,047 s on 16 vCPUs (AMD EPYC).", "r²SCAN+rVV10 single points of the layers, together and alone, in VASP (8 atoms): 470 s on 16 vCPUs (AMD EPYC)."]}